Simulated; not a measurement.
{"formula": "Ca2CoF6", "space_group": "P2_1/c", "property": "orbital make-up of the electronic states", "method": {"name": "r²SCAN+U (U = 2.3 eV on Co), with Löwdin's projections of the states", "program": "our DFT code", "known_error": "In our tests on eleven compounds of Cr to Ni, VASP's U, which acts on other orbitals than our DFT code's, gave the d states 1 to 9 points more of the valence edge, in one made the lowest empty state another band's, and moved the d states' centre up by up to 0.4 eV and the anion's p down by up to 0.6 in the five where those were compared, while another choice of orbitals often changes a share by 10 to 60% of itself."}, "notes": ["Our DFT code projects the states on free atoms' orbitals, made orthogonal by Löwdin's method, and our own script averages over energy, so counts and shares are approximate.", "A shell's centre is the mean energy of the middle 80% of its filled states, over all its element's atoms, and its marks are the means around their 10% and 90% points. Its count includes its share of the bonds, so a formally empty shell has one too.", "What a shell has below the lowest energy that is counted, as in the 2s bands of N, O and F, is left out, so its count can be short.", "Energies are from the valence-band top, and states are counted down to −12 eV. A shell may have gaps between its marks, so its centre is a mean and needn't be a level. Weight in a distant band can pull a mark far out, and the centre too.", "The U lowers the filled states of the shell that it acts on and raises the empty ones, so these figures depend on its size.", "The shares of the highest filled and the lowest empty state are means over any states that are degenerate with them. Those within 0.3 eV can differ, since a flatter band nearby can outweigh that state.", "The rest of the states lies in shells that aren't named, such as most elements' outer s, or in no orbital, as between the atoms. Most metals' empty p shells aren't projected on, so their neighbours' counts and shares take in part of that weight.", "The empty d shell of Ca is projected on for the shares, and not for the counts.", "The d shell of Ca is wide enough to take in part of the neighbours' states, so its weight in the filled states can be too high.", "The remaining notes are on the crystal's structure and ground state.", "In our tests on five chlorides and bromides, the gap in r²SCAN with a U was up to 1.5 eV too narrow. We have tested no fluoride, whose gap may be several eV too narrow.", "r²SCAN+U can choose the wrong magnetic order, or give one to a crystal that really has none."], "caution": "The crystal's structure or ground state is in some doubt; see the notes after the results.", "values": {"filled_shells": {"Co 3d": {"electrons_per_atom": 7.2, "centre_eV": -2.18, "lower_mark_eV": -5.3, "upper_mark_eV": -0.1}, "F 2p": {"electrons_per_atom": 5.8, "centre_eV": -3.72, "lower_mark_eV": -5.0, "upper_mark_eV": -2.5}}, "shares_within_0.3_eV_of_the_valence_band_top_percent": {"Co 3d": 87, "F 2p": 13}, "shares_within_0.3_eV_of_the_conduction_band_bottom_percent": {"Co 3d": 95, "F 2p": 3, "Ca 3d": 1, "the rest": 1}, "shares_of_the_highest_filled_state_percent": {"Co 3d": 85, "F 2p": 15}, "shares_of_the_lowest_empty_state_percent": {"Co 3d": 95, "F 2p": 3, "Ca 3d": 1, "the rest": 1}, "other_spins_edge_below_the_valence_band_top_eV": 0.75, "other_spins_edge_above_the_conduction_band_bottom_eV": 1.19, "top_and_bottom_have_opposite_spins": false}, "structure": {"cell": {"a": 5.475, "b": 5.779, "c": 8.929, "beta": 118.87}, "sites": [["Ca", "4e", 0.3101, 0.0899, 0.7668], ["Co", "2a", 0, 0, 0], ["F", "4e", 0.0595, 0.085, 0.231], ["F", "4e", 0.2628, 0.7192, 0.0972], ["F", "4e", 0.3577, 0.1741, 0.056]], "relaxed_in": "r²SCAN+U (U = 2.3 eV on Co)", "starting_structure": "a calculated one from the Alexandria database"}, "ground_state": {"method": "r²SCAN+U", "program": "our DFT code", "energy_above_hull_meV_per_atom": 81, "magnetic_order": "ferromagnetic", "kind_of_order_is_decided_in_this_method": false}, "notes_on_the_results": {"notes": ["The remaining notes are on the crystal's structure and ground state.", "The magnetic order is undecided, since the lowest states are too close to rank with confidence.", "The electrons with a U may settle in several states, and this is the lowest that a search found in this cell."]}, "run_times": {"this_property": ["Our DFT code, r²SCAN+U single point with density of states, 2 runs (18 atoms, 100 k-points, 700-point k-mesh for the density of states, spin-polarised): 72 to 92 s each on 16 vCPUs (AMD EPYC).", "Of these, the runs added for the analysis of the shells (methods run: r²SCAN+U) used 19 vCPU-minutes.", "Of these, the runs added for the analysis of the band edges (methods run: r²SCAN+U) used 25 vCPU-minutes.", "A calculation may also rest on runs that weren't added for it."]}}